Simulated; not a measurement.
{"formula": "MnNi4Pt", "space_group": "F-43m", "property": "plasma frequency and Fermi velocity", "method": {"name": "r²SCAN", "program": "The DFT code and BoltzTraP2 26.3.1", "known_error": "In our tests on 28 metals, its plasma frequencies missed the measured ones by 13% in the median and were mostly too high, most of all in the magnets Fe and FeSn, at 1.7 and 2.6 times the measured."}, "notes": ["BoltzTraP2 interpolated the bands from 104 irreducible k-points. The sums over the Fermi surface are at 300 K, without spin–orbit coupling. The plasma frequency is Drude's, unscreened. All electrons are taken to have one mean free path λ, which isn't calculated. Correlations that make electrons heavier are left out.", "These are the figures of the magnetic order that is given, and can change much with that order.", "The remaining notes are on the crystal's structure and ground state.", "r²SCAN can give a metal moments that are too large, or that the real one lacks, and can choose the wrong order."], "caution": "The crystal's structure or ground state is in some doubt; see the notes after the results.", "values": {"plasma_frequency_eV": 4.74, "rms_fermi_velocity_1e5_m_per_s": 3.31, "resistivity_times_mean_free_path_1e-16_ohm_m2": 9.41, "spin_polarisation_of_current_percent": 42}, "structure": {"cell": {"a": 6.599}, "sites": [["Mn", "4a", 0, 0, 0], ["Ni", "16e", 0.6242, 0.6242, 0.6242], ["Pt", "4c", 0.25, 0.25, 0.25]], "relaxed_in": "r²SCAN", "starting_structure": "a calculated one from the Alexandria database"}, "ground_state": {"method": "r²SCAN", "program": "dft", "energy_above_hull_meV_per_atom": 115, "magnetic_order": "ferromagnetic"}, "notes_on_the_results": {"notes": ["The mean plasma frequency is 3.99 eV for the majority spin and 2.56 eV for the minority spin, which add in squares. In these sums the two spins have 0.13 and 0.81 states per eV and atom, with root-mean-square velocities of 7.40 and 1.93 × 10⁵ m/s. With one relaxation time, the current's spin polarisation is 42%, in favour of the majority spin.", "The remaining notes are on the crystal's structure and ground state.", "A non-collinear magnetic order, of which none was calculated, is likely to be lower."]}, "run_times": {"this_property": ["r²SCAN single point with band energies, 2 runs (6 atoms, 11×11×11 k-mesh, spin-polarised): 27 s (bands at 45 k-points) and 35 s (bands at 104 k-points) on 4 vCPUs (Intel Xeon).", "r²SCAN single point with band energies (6 atoms, 11×11×11 k-mesh, bands at 320 k-points, spin-polarised): 29 s on 16 vCPUs (Intel Xeon).", "BoltzTraP2, band interpolation and Boltzmann transport, 2 runs (6 atoms, 14 bands): 25 s (104 irreducible k-points) and 28 s (45 irreducible k-points) on 4 vCPUs (AMD EPYC).", "Together these used 15 vCPU-minutes."]}}